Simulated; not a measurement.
{"formula": "Gd4FeO4Se4", "space_group": "C2/m", "property": "band gap", "method": {"name": "HSE06, without phonons or spin–orbit coupling", "program": "dft", "known_error": "In our tests on 44 magnetic insulators of 3d metals, HSE06 missed the measured gap, mostly an edge of absorption, by 0.7 eV on average, and was usually too wide."}, "notes": ["Whether the gap is direct is judged in the zone of the magnetic cell, which is twice as large as the crystal's primitive cell and folds its bands.", "HSE06 can hold up moments and open a false gap in a compound that is really a metal, as many with one d electron or a mixed valence are.", "HSE06 with spin–orbit coupling isn't set up here for magnets.", "The remaining notes are on the crystal's structure and ground state.", "Without a U, r²SCAN can turn an insulating sulfide or selenide with moments into a metal, as r²SCAN did GaV₄S₈ in our tests, though most such metals had no gap in HSE06 either.", "r²SCAN can give a metal moments that are too large, or that the real one lacks, and can choose the wrong order."], "caution": "The crystal's structure or ground state is in some doubt; see the notes after the results.", "structure": {"cell": {"a": 15.675, "b": 3.828, "c": 9.905, "beta": 120.04}, "sites": [["Gd", "4i", 0.2186, 0, 0.327], ["Gd", "4i", 0.4816, 0, 0.6855], ["Fe", "2a", 0, 0, 0], ["O", "4i", 0.0469, 0, 0.2211], ["O", "4i", 0.319, 0, 0.5891], ["Se", "4i", 0.1146, 0, 0.6336], ["Se", "4i", 0.3742, 0, 0.9661]], "relaxed_in": "r²SCAN", "starting_structure": "a calculated one from the Open Quantum Materials Database"}, "values": {"band_gap_eV": 0.18, "gap_type": "indirect", "least_direct_gap_eV": 0.37, "band_gap_with_spin_orbit_eV": null}, "ground_state": {"method": "r²SCAN", "program": "dft", "energy_above_hull_meV_per_atom": 86, "band_gap_eV": 0.0, "magnetic_order": "antiferromagnetic"}, "notes_on_the_results": {"notes": ["The remaining notes are on the crystal's structure and ground state.", "Started from a learned potential's guess instead, DFT relaxes the crystal into another form, with space group C2/m and 18.58 Å³ per atom, which is 8 meV per atom lower, and which the energy above the hull doesn't count.", "In its magnetic order, a distortion shifts atoms by up to 0.03 Å, which is averaged out in the structure that is given.", "The ground state's Fermi level lies about 0.4 eV below a gap of about 0.3 eV, with 2 holes between them for every 26 atoms."]}, "run_times": {"this_property": ["HSE06 single point with band energies, 3 runs (26 atoms, 32 k-points, bands at 7 k-points, spin-polarised): 2.3 to 6.1 min each on 32 vCPUs (Intel Xeon), summing to 12 min.", "PBEsol+U single point, 2 runs (26 atoms, 8 k-points, spin-polarised): 24 to 31 s each on 4 vCPUs (Intel Xeon).", "PBEsol+U search for the lowest filling of the orbitals (26 atoms, 8 k-points, spin-polarised, light settings): 3.6 min on 4 vCPUs (Intel Xeon).", "Together these used 6.6 vCPU-hours."]}}